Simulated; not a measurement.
{"formula": "Ba2CeZnS5", "space_group": "Cmc2_1", "property": "effective masses", "method": {"name": "r²SCAN+rVV10 without spin–orbit coupling or phonons, as the bare bands' conductivity masses, averaged over each edge's carriers at 300 K", "program": "The DFT code and BoltzTraP2 26.3.1"}, "notes": ["A carrier's mass is the harmonic mean over directions.", "The distance to the next band is the least at one k-point, among the states within 0.1 eV of the edge.", "Values are capped at 50 mₑ. A heavier mass is only rough, and the interpolation's noise can make it far too light.", "Coordinates of k are in the reciprocal axes of the conventional cell.", "The remaining notes are on the crystal's structure and ground state.", "r²SCAN leaves the 4f electron of trivalent Ce at the Fermi level, which can make an insulator a metal. A partly filled 4f shell has several states in r²SCAN, and a calculation can end in one that is up to 0.1 eV per atom above the lowest."], "caution": "Some of these results are doubtful; see the notes after them.", "structure": {"cell": {"a": 4.146, "b": 17.773, "c": 12.739}, "sites": [["Ba", "4a", 0, 0.1117, 0], ["Ba", "4a", 0, 0.1236, 0.3636], ["Ce", "4a", 0, 0.2007, 0.6684], ["Zn", "4a", 0, 0.4457, 0.2543], ["S", "4a", 0, 0.0465, 0.6601], ["S", "4a", 0, 0.2946, 0.0281], ["S", "4a", 0, 0.3116, 0.3129], ["S", "4a", 0, 0.3486, 0.6796], ["S", "4a", 0, 0.498, 0.9132]], "relaxed_in": "r²SCAN+rVV10", "starting_structure": "a calculated one from the Alexandria database"}, "values": {"electron_mass_mₑ": 29, "electron_masses_by_direction_mₑ": {"along a": 10, "along c": "over 50", "along b": "over 50"}, "electron_density_of_states_mass_mₑ": 31, "effective_density_of_conduction_states_at_300_K_per_cm3": 4.2e+21, "conduction_bottom_at": "Γ", "distance_to_the_next_conduction_band_eV": 0.0, "hole_mass_mₑ": 1.4, "hole_masses_by_direction_mₑ": {"along c": 0.78, "along a": 1.1, "along b": 26}, "hole_density_of_states_mass_mₑ": 1.8, "effective_density_of_valence_states_at_300_K_per_cm3": 6.1e+19, "valence_top_at": "Γ", "distance_to_the_next_valence_band_eV": 0.07}, "ground_state": {"method": "r²SCAN+rVV10", "program": "dft", "energy_above_hull_meV_per_atom": 10, "magnetic_order": "none"}, "notes_on_the_results": {"notes": ["Electrons, whose edge lies at Γ: 10.5 mₑ along a, 160 along c and 13000 along b, with a harmonic mean of 29.5. Their density-of-states mass, with all bands and valleys, is 30.6 mₑ. At the edge's own wavevector, the next band lies 0.02 eV higher. Among the states within 0.1 eV of the edge, that vertical distance falls to zero.", "HSE06 puts the conduction bottom at zone-boundary point k = (0.5, 0.5, 0.5), so the electrons' masses may differ from these.", "With spin–orbit coupling the conduction bottom is at a point near k = (0.5, 0.17, 0.17), so the electrons' masses may differ from these.", "The gap of these bands, 0.95 eV, is well under HSE06's with spin–orbit coupling, 1.77, so their edges may be other states than the real ones, or have other shapes.", "The conduction band may be cerium's 4f, which r²SCAN misplaces.", "The remaining notes are on the crystal's structure and ground state.", "At its size, the gap in r²SCAN+rVV10 is typically 20 to 40% too narrow, by our tests, and can be under half the real one.", "Its Ce comes out tetravalent, with no moment, which is doubtful in a compound without N, O, F or Cl: in our tests Ce was trivalent in all 30 such compounds that had a gap and a measured structure, though most of their formulas ask for that. So the real crystal, if it exists, may have moments on Ce, and then a narrower gap or none, whatever the method's usual error."], "on_the_method": {"known_error": "We have no test on bands as narrow as its electrons', whose masses depend strongly on the functional, and whose real carriers often hop as small polarons."}}, "run_times": {"this_property": ["r²SCAN+rVV10 single point with band energies, 6 runs (18 atoms, 81 k-points): from 22 s (bands at 28 k-points) to 81 s (bands at 320 k-points) on 16 vCPUs (Intel Xeon), summing to 5.4 min.", "BoltzTraP2, band interpolation and Boltzmann transport (18 atoms, 20 bands, 465 irreducible k-points): 26 s on 4 vCPUs (AMD EPYC).", "Together these used 88 vCPU-minutes."]}}